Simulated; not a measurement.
{"formula": "Ta5Nb4Mo", "space_group": "P4/mmm", "property": "plasma frequency and Fermi velocity", "method": {"name": "r²SCAN", "program": "The DFT code and BoltzTraP2 26.3.1", "known_error": "In our tests on 28 metals, its plasma frequencies missed the measured ones by 13% in the median and were mostly too high, most of all in the magnets Fe and FeSn, at 1.7 and 2.6 times the measured."}, "notes": ["BoltzTraP2 interpolated the bands from 1890 irreducible k-points. The sums over the Fermi surface are at 300 K, without spin–orbit coupling. The plasma frequency is Drude's, unscreened. All electrons are taken to have one mean free path λ, which isn't calculated. Correlations that make electrons heavier are left out."], "structure": {"cell": {"a": 3.279, "c": 16.509}, "sites": [["Ta", "1a", 0, 0, 0], ["Ta", "2g", 0, 0, 0.2021], ["Ta", "2g", 0, 0, 0.4054], ["Nb", "2h", 0.5, 0.5, 0.1011], ["Nb", "2h", 0.5, 0.5, 0.3021], ["Mo", "1d", 0.5, 0.5, 0.5]], "relaxed_in": "r²SCAN", "starting_structure": "a calculated one from the Alexandria database"}, "values": {"plasma_frequency_eV": 7.52, "rms_fermi_velocity_1e5_m_per_s": 5.61, "resistivity_times_mean_free_path_1e-16_ohm_m2": 5.23, "lowest_plasma_frequency_eV": 6.22, "highest_plasma_frequency_eV": 8.09, "resistivity_times_mean_free_path_along_best_axis_1e-16_ohm_m2": 4.45, "resistivity_times_mean_free_path_along_worst_axis_1e-16_ohm_m2": 8.01}, "ground_state": {"method": "r²SCAN", "program": "dft", "energy_above_hull_meV_per_atom": 20, "magnetic_order": "none"}, "notes_on_the_results": {"notes": ["The plasma frequency is 8.09 eV in the ab plane and 6.22 along c, with a root mean square of 7.52. On their own k-mesh, these sums have 1.22 states per eV and atom at the Fermi level.", "The resistivity times λ is 4.45 × 10⁻¹⁶ Ω m² in the ab plane and 8.01 along c, with a harmonic mean of 5.23."]}, "run_times": {"this_property": ["r²SCAN single point with band energies (10 atoms, 288 k-points, bands at 56 k-points): 16 s on 4 vCPUs (AMD EPYC).", "r²SCAN single point with band energies, 9 runs (10 atoms, 288 k-points): from 10 s (bands at 128 k-points) to 23 s (bands at 945 k-points) on 16 vCPUs (AMD EPYC), summing to 2.5 min.", "BoltzTraP2, band interpolation and Boltzmann transport, 5 runs (10 atoms, 15 bands): from 8 s (56 irreducible k-points) to 42 s (1,890 irreducible k-points) on 4 vCPUs, summing to 83 s.", "Together these used 46 vCPU-minutes."]}}